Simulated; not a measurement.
{"material": "amorphous SiO₂/largely crystalline HfO₂ with an oxide layer of 75% Ti and 25% Yb", "family": "dipole layers between amorphous silica and largely crystalline hafnia", "design": {"dopant": "Ti", "codopant": "Yb", "share": 25}, "added_cations_1e14_per_cm2": {"Ti": 5.44, "Yb": 1.81}, "method": "Learned potentials made this structure. NEP89 quenched the two films, and PET-MAD relaxed them, and then, with every mass set to 25 u, melted the middle of the stack at 5000 K, held it at 3200 K for 4.5 ps, cooled it to 1400 K in 9 ps and then to 100 K, and relaxed it. r²SCAN in VASP at 420 eV (PAW, Γ point, dipole correction) then relaxed it for up to 12 steps, towards 0.12 eV/Å. Atoms tagged 0 stayed where the potentials put them, and those tagged 2 moved as one body. A threshold shift is the vacuum step of a blank, which is the same stack with a layer of HfO₂, less this stack's. The learned potential is poor for open 4f shells, so it melted Lu in place of Yb, and only the DFT relaxation tells the two apart. There Yb is trivalent, with its 4f electrons held in the core, so their levels are left out of the gap. Our DFT code has no PAW file of Eu, Gd or Yb with 4f in the core, so VASP calculated these cells. The undoped ones are our DFT code's.", "check_against_measurements": "This method missed its check: for six elements, differences between mean shifts were 0.32 V off, where 0.25 was allowed and predicting no change gives 0.44. That supports a large change's direction, and not its size. The other quantities are unchecked. Measured with Ti alone, in other stacks: about +0.25 V for 1 nm of its oxide (Maeng et al., Applied Physics Letters 96, 082905, 2010). No measured shift was compared for Yb.", "limits": "There is no silicon channel, gate metal or fixed charge, and the layer was put at the interface by hand. The potentials have no explicit long-range electrostatics. PET-MAD's energies favour large dipoles more than r²SCAN's do, so it probably exaggerates differences between layers. The slab's free faces can set its gap. The melt's height is fixed by an assumed volume for each oxide, which the added thickness mostly repeats.", "note": "This is one small glass. Its step scatters from glass to glass by 0.6 to 1.2 V, depending on the layer, so only the mean of many is a prediction. A state's shares are of its weight inside VASP's PAW spheres, and another division would give other shares.", "zero_of_the_shifts": "The blank only adds HfO₂ to HfO₂, which should shift nothing, yet its vacuum step lies 0.26 ± 0.05 V from that of the stack with no layer, for an unknown cause. So the zero of these shifts is unsure by about that much, and those from the blank were mostly more negative than the measured ones. This layer's mean shift is negative from the blank and positive from the stack with no layer, so the calculation doesn't show which way it moves a threshold.", "threshold_shift_of_all_cells_V": {"mean": -0.087, "standard_error": 0.07, "cells": 126, "mean_from_the_stack_with_no_layer": 0.182}, "r2SCAN": {"vacuum_step_hafnia_less_silica_eV": -0.816, "slab_gap_eV": 3.361, "highest_filled_state_shares": {"Si": 0.01, "O": 0.91, "Hf": 0.03, "Ti": 0.04, "Yb": 0.01}, "lowest_empty_state_shares": {"Si": 0.01, "O": 0.08, "Hf": 0.0, "Ti": 0.91, "Yb": 0.0}, "threshold_shift_V": -1.097, "largest_force_left_eV_per_angstrom": 0.078, "dopants": {"Ti": {"effective_coordination_number": 4.37, "oxygen_bond_angstrom": 1.877, "share_of_its_oxygens_on_Si": 0.57, "share_of_its_oxygens_on_Hf": 0.17}, "Yb": {"effective_coordination_number": 5.11, "oxygen_bond_angstrom": 2.159, "share_of_its_oxygens_on_Si": 0.73, "share_of_its_oxygens_on_Hf": 0.27}}, "Si_O_Si_bridges": 37, "oxygens_on_one_Si": 22, "O_O_bonds": 0}, "structure_from_the_learned_potentials": {"cell_angstrom": [10.5, 10.5, 29.0], "elements": "Si Si O O O O Si Si O Si Si Si O O Si O O O O O Si Si Si O Si Si O O Si Si O Si O O O O O Si Si O O O O O O O O O O O Si O Si O O O Si O O O Si O O O O O O O O Si Si O O O O O O O O Hf Hf O Hf Hf O O Hf O O Hf Hf O O O Hf O O O O O O O Hf O O Hf Hf Hf Hf O O Hf Hf O O O Hf Hf O O O O O O Hf O O Hf Hf O O O O Hf O O Hf O O O Hf O Hf O Ti Ti Ti Ti O O O O O Ti O Yb O O O O O O O Yb Ti O O", "tags": "01010001011101111101010101100000111011110001101110110101101000011001101012222211222222211221121212121111111222211221222111212212121221111122111111111111111111111111111", "positions_angstrom": [[0.085, 1.847, 6.292], [1.035, 8.14, 9.321], [5.733, 1.923, 8.955], [8.453, 8.937, 10.025], [9.48, 2.924, 5.661], [9.494, 8.159, 6.232], [8.336, 3.964, 6.288], [8.009, 4.631, 16.316], [6.788, 7.422, 6.002], [2.858, 1.765, 10.838], [6.123, 1.718, 10.562], [0.751, 10.253, 11.549], [6.843, 3.628, 5.713], [6.622, 4.472, 15.607], [4.388, 3.027, 12.819], [7.88, 4.365, 12.083], [4.461, 4.544, 13.199], [10.353, 7.064, 9.62], [8.656, 5.58, 6.184], [9.179, 0.903, 15.245], [0.212, 9.227, 6.583], [8.811, 3.122, 11.648], [4.4, 2.756, 8.56], [2.958, 2.436, 12.303], [8.275, 7.118, 6.664], [8.764, 7.397, 9.73], [1.296, 9.002, 10.65], [4.267, 8.167, 5.221], [3.259, 9.254, 5.971], [3.869, 7.798, 8.339], [1.657, 8.867, 5.86], [5.261, 3.991, 5.974], [6.424, 0.843, 15.602], [8.032, 6.541, 10.856], [7.206, 6.516, 13.523], [4.216, 2.88, 5.349], [8.788, 9.055, 13.972], [7.896, 0.619, 16.237], [4.7, 9.641, 10.789], [3.339, 2.952, 9.792], [1.594, 2.156, 5.743], [10.28, 0.24, 6.096], [2.362, 7.375, 8.767], [4.654, 8.4, 9.704], [0.893, 9.743, 13.063], [8.092, 7.309, 8.284], [8.554, 1.248, 8.985], [1.404, 1.087, 10.866], [3.919, 2.127, 16.362], [3.715, 9.208, 7.542], [4.883, 1.26, 15.35], [6.21, 0.033, 10.722], [5.203, 6.975, 5.9], [3.882, 5.626, 16.262], [8.313, 3.641, 7.868], [9.692, 0.193, 11.443], [8.165, 5.93, 12.355], [0.012, 2.103, 7.894], [4.93, 1.992, 13.929], [4.516, 6.73, 7.34], [3.172, 1.799, 6.02], [5.078, 5.465, 5.274], [3.427, 1.845, 7.631], [1.354, 6.061, 16.587], [9.566, 3.406, 10.201], [3.462, 0.288, 5.464], [4.916, 3.97, 7.587], [3.95, 10.399, 15.31], [3.819, 0.475, 10.456], [9.313, 2.744, 8.762], [2.414, 4.852, 16.329], [0.502, 9.185, 8.202], [0.42, 2.575, 19.865], [4.343, 4.285, 21.966], [1.866, 2.529, 23.724], [4.675, 6.034, 23.778], [9.925, 2.527, 23.779], [1.866, 6.032, 23.725], [8.101, 7.662, 18.373], [9.429, 6.095, 18.486], [3.232, 9.531, 22.251], [7.115, 9.533, 23.723], [5.82, 7.78, 23.353], [0.569, 4.276, 23.354], [4.343, 0.782, 21.967], [1.815, 7.782, 21.765], [0.568, 7.778, 23.352], [2.983, 9.449, 20.15], [5.274, 0.741, 18.186], [0.571, 0.777, 23.354], [8.483, 9.53, 22.251], [8.731, 6.101, 16.129], [5.681, 6.027, 19.88], [9.595, 0.779, 21.966], [4.175, 2.491, 18.436], [7.065, 7.778, 21.766], [10.138, 0.684, 18.519], [1.866, 9.53, 23.724], [5.254, 7.804, 18.143], [7.117, 6.033, 23.725], [2.623, 7.964, 14.862], [0.442, 9.416, 19.971], [6.758, 4.259, 19.687], [5.219, 4.231, 18.247], [5.659, 2.49, 19.945], [1.558, 7.781, 19.658], [1.466, 4.297, 19.649], [3.232, 6.034, 22.251], [5.818, 0.78, 23.353], [4.674, 9.53, 23.778], [7.113, 2.53, 23.723], [4.183, 9.543, 18.553], [9.392, 9.326, 18.414], [9.926, 6.028, 23.776], [1.815, 4.281, 21.768], [8.231, 9.65, 16.803], [8.482, 2.528, 22.252], [8.483, 6.028, 22.251], [4.672, 2.534, 23.779], [8.174, 9.667, 20.028], [2.704, 0.623, 18.187], [0.138, 7.762, 18.043], [9.593, 4.276, 21.967], [8.213, 2.571, 19.986], [3.232, 2.533, 22.251], [7.065, 0.78, 21.767], [10.483, 4.391, 18.24], [5.818, 4.282, 23.355], [9.557, 2.589, 18.17], [7.063, 4.282, 21.768], [8.234, 5.883, 20.158], [1.815, 0.783, 21.766], [9.594, 7.779, 21.964], [6.69, 7.794, 19.709], [5.269, 7.912, 14.702], [4.39, 9.167, 12.279], [6.828, 0.868, 19.586], [2.933, 2.591, 20.049], [4.344, 7.782, 21.964], [9.925, 9.528, 23.778], [1.338, 0.757, 19.714], [0.424, 6.102, 19.958], [4.25, 6.031, 18.341], [5.674, 9.569, 19.947], [8.904, 7.342, 14.482], [10.401, 9.911, 14.649], [8.313, 0.148, 10.374], [1.988, 1.019, 16.251], [0.002, 7.994, 15.221], [2.662, 4.213, 17.908], [1.052, 9.833, 16.37], [7.649, 1.95, 11.2], [9.586, 6.348, 13.061], [1.542, 7.856, 16.29], [7.917, 4.547, 17.998], [5.374, 5.747, 14.59], [9.065, 3.419, 16.129], [7.804, 1.486, 17.679], [1.903, 3.935, 15.159], [5.313, 2.694, 11.492], [2.975, 6.037, 19.956], [1.248, 1.077, 14.618], [2.748, 8.0, 17.944], [0.099, 2.854, 14.736], [4.022, 8.893, 14.144], [0.816, 2.158, 16.925], [9.791, 2.759, 12.806]]}, "structure_after_r2SCAN": {"cell_angstrom": [10.5, 10.5, 29.0], "elements": "Si Si O O O O Si Si O Si Si Si O O Si O O O O O Si Si Si O Si Si O O Si Si O Si O O O O O Si Si O O O O O O O O O O O Si O Si O O O Si O O O Si O O O O O O O O Si Si O O O O O O O O Hf Hf O Hf Hf O O Hf O O Hf Hf O O O Hf O O O O O O O Hf O O Hf Hf Hf Hf O O Hf Hf O O O Hf Hf O O O O O O Hf O O Hf Hf O O O O Hf O O Hf O O O Hf O Hf O Ti Ti Ti Ti O O O O O Ti O Yb O O O O O O O Yb Ti O O", "tags": "01010001011101111101010101100000111011110001101110110101101000011001101012222211222222211221121212121111111222211221222111212212121221111122111111111111111111111111111", "positions_angstrom": [[0.085, 1.847, 6.292], [1.057, 8.157, 9.324], [5.733, 1.923, 8.955], [8.447, 8.887, 10.09], [9.48, 2.924, 5.661], [9.494, 8.159, 6.232], [8.336, 3.964, 6.288], [8.38, 4.688, 16.242], [6.788, 7.422, 6.002], [2.959, 1.805, 10.9], [6.223, 1.75, 10.532], [0.86, 10.295, 11.529], [6.843, 3.628, 5.713], [6.982, 4.514, 15.547], [4.591, 3.092, 12.804], [8.099, 4.324, 12.2], [4.715, 4.608, 13.192], [10.382, 7.082, 9.628], [8.656, 5.58, 6.184], [9.543, 0.981, 15.205], [0.212, 9.227, 6.583], [8.958, 3.062, 11.679], [4.4, 2.756, 8.56], [3.132, 2.507, 12.349], [8.275, 7.118, 6.664], [8.785, 7.368, 9.724], [1.38, 9.055, 10.61], [4.267, 8.167, 5.221], [3.259, 9.254, 5.971], [3.869, 7.798, 8.339], [1.657, 8.867, 5.86], [5.261, 3.991, 5.974], [6.806, 0.981, 15.51], [8.117, 6.42, 10.816], [7.497, 6.559, 13.5], [4.216, 2.88, 5.349], [9.038, 9.099, 14.014], [8.249, 0.739, 16.197], [4.798, 9.652, 10.785], [3.37, 2.965, 9.805], [1.594, 2.156, 5.743], [10.28, 0.24, 6.096], [2.362, 7.375, 8.767], [4.669, 8.422, 9.692], [1.066, 9.787, 13.03], [8.092, 7.309, 8.284], [8.538, 1.25, 8.98], [1.493, 1.163, 10.914], [4.324, 2.251, 16.32], [3.715, 9.208, 7.542], [5.247, 1.356, 15.309], [6.284, 0.061, 10.682], [5.203, 6.975, 5.9], [4.256, 5.682, 16.214], [8.313, 3.641, 7.868], [9.793, 0.189, 11.405], [8.396, 5.902, 12.329], [0.012, 2.103, 7.894], [5.201, 2.023, 13.851], [4.516, 6.73, 7.34], [3.172, 1.799, 6.02], [5.078, 5.465, 5.274], [3.427, 1.845, 7.631], [1.73, 6.101, 16.511], [9.621, 3.388, 10.195], [3.462, 0.288, 5.464], [4.916, 3.97, 7.587], [4.345, 10.47, 15.358], [3.886, 0.485, 10.545], [9.313, 2.744, 8.762], [2.794, 4.889, 16.27], [0.502, 9.185, 8.202], [0.833, 2.662, 19.788], [4.77, 4.367, 21.858], [2.293, 2.612, 23.616], [5.102, 6.117, 23.67], [10.352, 2.61, 23.67], [2.294, 6.114, 23.616], [8.553, 7.743, 18.304], [9.848, 6.164, 18.435], [3.659, 9.614, 22.143], [7.542, 9.616, 23.614], [6.247, 7.863, 23.244], [0.996, 4.359, 23.245], [4.77, 0.865, 21.859], [2.242, 7.865, 21.657], [0.995, 7.86, 23.244], [3.42, 9.505, 20.055], [5.678, 0.83, 18.107], [0.998, 0.86, 23.246], [8.91, 9.613, 22.143], [9.071, 6.17, 16.035], [6.114, 6.132, 19.776], [10.022, 0.861, 21.858], [4.589, 2.583, 18.371], [7.492, 7.86, 21.657], [10.496, 0.783, 18.496], [2.293, 9.612, 23.616], [5.678, 7.898, 18.064], [7.544, 6.116, 23.617], [2.966, 8.069, 14.835], [0.872, 9.491, 19.855], [7.159, 4.348, 19.604], [5.61, 4.326, 18.196], [6.079, 2.573, 19.855], [1.986, 7.859, 19.575], [1.872, 4.374, 19.572], [3.659, 6.116, 22.143], [6.245, 0.863, 23.245], [5.101, 9.613, 23.67], [7.54, 2.612, 23.615], [4.608, 9.628, 18.461], [9.831, 9.409, 18.322], [10.353, 6.111, 23.668], [2.242, 4.363, 21.66], [8.572, 9.782, 16.802], [8.909, 2.61, 22.144], [8.91, 6.111, 22.142], [5.099, 2.617, 23.671], [8.592, 9.747, 19.928], [3.094, 0.688, 18.123], [0.56, 7.814, 17.967], [10.02, 4.359, 21.859], [8.624, 2.667, 19.906], [3.66, 2.616, 22.143], [7.492, 0.862, 21.658], [10.887, 4.469, 18.178], [6.244, 4.364, 23.246], [9.952, 2.683, 18.118], [7.49, 4.365, 21.66], [8.655, 5.952, 20.072], [2.242, 0.866, 21.658], [10.021, 7.862, 21.856], [7.118, 7.901, 19.608], [5.641, 7.966, 14.753], [4.638, 9.15, 12.289], [7.239, 0.956, 19.498], [3.343, 2.666, 19.968], [4.771, 7.865, 21.856], [10.352, 9.611, 23.67], [1.73, 0.847, 19.636], [0.85, 6.184, 19.877], [4.671, 6.134, 18.272], [6.096, 9.663, 19.847], [9.228, 7.353, 14.416], [10.669, 9.939, 14.652], [8.372, 0.123, 10.383], [2.337, 1.039, 16.228], [0.333, 8.022, 15.152], [3.048, 4.258, 17.84], [1.299, 9.892, 16.392], [7.746, 1.934, 11.232], [9.847, 6.368, 12.935], [1.867, 7.904, 16.266], [8.318, 4.632, 17.922], [5.707, 5.801, 14.551], [9.469, 3.509, 16.046], [8.18, 1.64, 17.605], [2.276, 3.974, 15.096], [5.434, 2.784, 11.42], [3.398, 6.117, 19.865], [1.644, 1.085, 14.575], [3.164, 8.064, 17.859], [0.472, 2.857, 14.655], [4.395, 8.963, 14.172], [1.174, 2.221, 16.86], [10.011, 2.673, 12.769]]}, "run_times": ["melt and quench of 2 cells with the learned potential PET-MAD, 64 runs (167 atoms): 2,597 to 5,814 s each on 4 vCPUs (AMD EPYC, Intel Xeon).", "r²SCAN relaxation in VASP, 128 runs (167 atoms): 1,083 to 16,173 s each on 16 vCPUs (AMD EPYC, Intel Xeon).", "HSE06 single point in VASP, 4 runs (167 atoms): 1,856 to 2,210 s each on 16 vCPUs (AMD EPYC, Intel Xeon)."]}